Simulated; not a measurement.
{"formula": "BeBr2", "space_group": "Ibam", "property": "a structure, formation energy and energy above competing phases from up to four learned potentials", "method": {"name": "a look by learned potentials, starting from the crystal as relaxed in r²SCAN+rVV10", "program": "UPET 0.3.1; MACE 0.3.16; ASE 3.30", "run_in": "the learned potential PET-MAD", "as_run": ["Learned potentials relaxed the crystal again, with its symmetry kept, so the structure and all values here come from their relaxations and not from DFT's. They give no moments and no gap. This is PET-MAD's structure."], "in_general": "Up to four learned potentials, and not DFT, relax the crystal, its elements and its likeliest competing phases: PET-MAD 1.6 and PET-OMATPES, which learned r²SCAN, and PET-OMat and MACE-MPA-0, which learned PBE. The first that suits it gives the values. None has dispersion or tells magnetic orders apart. For nine in ten dense, nonmagnetic crystals, volume was within 1% of r²SCAN's, and energy above competing phases within 25 meV per atom. ASE relaxes each structure, and our own scripts compare their energies. A gas is taken as a solid, with a fixed correction to r²SCAN's gas in the potentials that learned that functional.", "caveats": ["This crystal's bonds form no network in three dimensions. If its parts are held together only weakly, the volume can be far off, since the energy then changes little with the gaps between them and no potential has dispersion."]}, "notes": ["potential | learned from | space group | volume (Å³ per atom) | formation energy (eV per atom) | height above the lowest mixture (meV per atom) | height above the formula's lowest other listed structure (meV per atom)", "Fixed settings of the potentials' relaxations of a crystal and its competing phases, unless a run says otherwise: BFGS moves the atoms and the cell together, in steps of up to 0.15 Å, until the forces are under 0.003 eV/Å or ten energies in a row lie within 0.04 meV per atom. It stops after 300 steps, or fewer in a cell of over 20 atoms, and has then settled only if its energy moved by under 2 meV per atom in the last fifth of those steps."], "caution": "Some of these results are doubtful; see the notes after them.", "values": {"volume_in_a_learned_potential_at_its_own_relaxed_structure_in_Å³_per_atom": 28.52, "formation_energy_in_a_learned_potential_at_its_own_relaxed_structures_in_eV_per_atom": -1.161, "energy_above_competing_phases_in_a_learned_potential_at_its_own_relaxed_structures_in_meV_per_atom": -1161}, "structure": {"cell": {"a": 5.492, "b": 10.362, "c": 5.52}, "sites": [["Be", "4a", 0, 0, 0.25], ["Br", "8j", 0.2185, 0.1162, 0]], "relaxed_in": "r²SCAN+rVV10", "starting_structure": "a measured one from the Crystallography Open Database"}, "notes_on_the_results": {"notes": ["Learned potentials relaxed the crystal again, with its symmetry kept, so the structure and all values here come from their relaxations and not from DFT's. They give no moments and no gap. This is PET-MAD's structure.", "Relaxed BeBr₂: space group Ibam, 6 atoms in the primitive cell, 28.52 Å³ per atom, 3.28 g/cm³", "{\"group\": \"Ibam\", \"cell\": {\"a\": 5.729, \"b\": 10.718, \"c\": 5.573}, \"sites\": [[\"Be\", \"4a\", 0, 0, 0.25], [\"Br\", \"8j\", 0.2085, 0.112, 0]]}", "Neighbours: Be has 4 Br at 2.19 Å [BeBr₄ tetrahedron, angles 101 to 114°]. Br has 2 Be at 2.19 Å (79° apart). The shortest Be–Be distance is 2.79 Å.", "The strongest bonds, judged by their lengths, form chains, and the shortest contact between those is Br–Br at 4.09 Å.", "PET-MAD | r²SCAN | Ibam | 28.52 | −1.161 | −1161 | −18", "PET-OMATPES | r²SCAN | Ibam | 28.45 | −1.183 | −1183 | −15", "PET-OMat | PBE | Ibam | 35.70 | −1.056 | −1056 | −28", "MACE-MPA-0 | PBE | Ibam | 32.82 | −1.046 | −1046 | −24", "Each potential's energies are on its own scale. It relaxed the elements too, and the listed phases that were likeliest to compete: 2 other structures of this formula. In PET-MAD the energy above these competing phases is −1161 meV per atom, which is the height above the mixture.", "In each potential, the lowest mixture is 67% elemental Br (space group Cmce) and 33% elemental Be (space group P6_3/mmc), by atoms. In PET-MAD and PET-OMATPES, the formula's lowest other listed structure is BeBr₂ (structure by analogy, space group I-43m). In PET-OMat and MACE-MPA-0, it is BeBr₂ (structure by analogy, space group P3_221).", "In PET-OMat and MACE-MPA-0, which learned PBE, the volume is at least 15% larger than in PET-MAD and PET-OMATPES, which learned r²SCAN, where about 2% is usual. This crystal's bonds form no network in three dimensions. If its parts are held together only weakly, the volume can be far off, since the energy then changes little with the gaps between them and no potential has dispersion.", "Relaxing the crystal took 16 steps in PET-MAD, 10 steps in PET-OMATPES (from PET-MAD's result), 16 steps in PET-OMat and 18 steps in MACE-MPA-0."]}, "run_times": {"this_calculation": ["The learned potentials MACE-MPA-0, PET-MAD, PET-OMat and PET-OMATPES, relaxation in each, 7 runs: from 17 s (6 atoms) to 35 s (27 atoms) on 4 vCPUs, summing to 3.0 min."]}}